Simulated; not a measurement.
{"formula": "NaLaSe2", "space_group": "R-3m", "property": "dielectric response", "method": {"name": "r²SCAN perturbation theory for the field, and r²SCAN+rVV10 finite displacements for the vibrations, at 0 K", "program": "dft", "known_error": "In our tests against measurements, in r²SCAN, electronic permittivities of main-group and closed-shell compounds were typically 4% too high (65 crystals), and static ones under 20 were 4% off (85, mostly measured at room temperature)."}, "notes": ["The indices and the reflectance, at normal incidence, hold well below the gap and above the vibrations, and the polarisability is by Clausius and Mossotti's relation. A single permittivity is a mean over directions, and the single index and the reflectance follow from the mean electronic permittivity. The principal indices are listed lowest first, and the birefringence is their spread.", "Tensors have x along a and y in the plane of a and b, and a Born tensor is that of the atom at its site's listed position, with a row for each direction of the field.", "The listed frequencies are harmonic, at Γ and transverse, with each degenerate set given once. Stability away from Γ wasn't calculated.", "The remaining notes are on the crystal's structure and ground state.", "The gap in r²SCAN+rVV10 is typically 20 to 30% too narrow, by our tests."], "structure": {"cell": {"a": 4.351, "c": 20.517}, "sites": [["Na", "3a", 0, 0, 0], ["La", "3b", 0, 0, 0.5], ["Se", "6c", 0, 0, 0.2474]], "relaxed_in": "r²SCAN+rVV10", "starting_structure": "a calculated one from the Materials Project"}, "values": {"static_permittivity": 13.4, "electronic_permittivity": 5.37, "ionic_permittivity": 8.01, "refractive_index": 2.32, "principal_refractive_indices": [2.143, 2.401, 2.401], "birefringence": 0.258, "reflectance_below_the_gap": 0.158, "electronic_polarisability_Å3_per_formula_unit": 15.9, "static_permittivity_tensor": [[15.2, 0, 0], [0, 15.2, 0], [0, 0, 9.7]], "electronic_permittivity_tensor": [[5.76, 0, 0], [0, 5.76, 0], [0, 0, 4.59]], "born_charges_e": [{"site": "Na", "mean": 1.27, "tensor": [[1.12, 0, 0], [0, 1.12, 0], [0, 0, 1.57]]}, {"site": "La", "mean": 3.67, "tensor": [[4.38, 0, 0], [0, 4.38, 0], [0, 0, 2.25]]}, {"site": "Se", "mean": -2.47, "tensor": [[-2.75, 0, 0], [0, -2.75, 0], [0, 0, -1.91]]}], "infrared_active_frequencies_cm-1": [111, 137, 143, 184], "permittivity_that_each_adds": [0.99, 5.31, 1.7, 0.0], "other_optical_frequencies_cm-1": [122, 151], "highest_polar_longitudinal_frequency_cm-1": 218}, "ground_state": {"method": "r²SCAN+rVV10", "program": "dft", "energy_above_hull_meV_per_atom": 0, "magnetic_order": "none"}, "notes_on_the_results": {"notes": ["Of the 8.01 that the ions add to the mean permittivity, 5.31 comes from the vibration at 137 cm⁻¹ (kinetic energy 42% Na, 41% Se and 17% La), 1.70 from that at 143 cm⁻¹ (47% Na, 38% Se and 14% La) and 0.99 from that at 111 cm⁻¹ (51% Na, 39% La and 10% Se). The polar vibrations' mean frequency, weighted by what each adds and taken over inverse squares, is 134 cm⁻¹.", "The lowest optical vibration's kinetic energy is 51% Na, 39% La and 10% Se, and the highest one's 46% Na, 42% La and 12% Se.", "The structure's symmetry forbids piezoelectricity."]}, "run_times": {"this_property": ["r²SCAN+rVV10 finite-difference Γ-point phonons with their ground state (4 atoms, 196 k-points): 12 s on 16 vCPUs (Intel Xeon).", "r²SCAN DFPT permittivity and Born charges with their ground state (4 atoms, 196 k-points, further k-points of its own for the field's response): 28 s on 4 vCPUs (AMD EPYC).", "Together these used 5.1 vCPU-minutes."]}}